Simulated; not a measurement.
{"formula": "AuInSe2", "space_group": "P-1", "property": "one free layer's structure and bands, and the energy to peel it off the crystal", "method": {"name": "r²SCAN+rVV10, with HSE06 for the gap that is marked so", "program": "dft", "known_error": "In our tests its exfoliation energies lay within the wide scatter of measurements for three crystals and 35% under the one measurement for a fourth, the gaps of 11 monolayers were on average a fifth narrower than tunnelling spectra give on a substrate (which itself narrows them), and the ionisation energies of three dichalcogenides were within 0.15 eV of the usual values on a substrate, so that with the narrow gaps their affinities came out 0.4 to 0.6 eV too large, while wide-gap BN's ionisation energy was 1.5 eV too small. Those tests were all without HSE06."}, "notes": ["Here k is in the reciprocal vectors of the layer's cell.", "The layer's other figures leave out spin–orbit coupling.", "The shortest contact between the crystal's layers is Se–Se.", "The layer was relaxed with about 14 Å of vacuum between its images, keeping its symmetry, and wasn't tested for distortions or unstable vibrations. Its cell is converged to about 0.3% by its stress, with any steps made between relaxations in fixed cells.", "The space group and the ground state are the bulk crystal's, as are the sizes of the errors in the later notes, though their warnings about the method hold for the layer too.", "The remaining notes are on the crystal's structure and ground state.", "The gap in r²SCAN+rVV10 is typically 20 to 30% too narrow, by our tests."], "caution": "Some of these results are doubtful; see the notes after them.", "structure": {"free_layer": {"layer_group_in_its_standard_setting": "p-1", "cell": {"a": 4.237, "b": 6.731, "gamma": 92.19}, "columns": ["element", "x", "y", "height_Å"], "atoms": [["Au", 0.1326, 0.9413, -1.755], ["Au", 0.8675, 0.0587, 1.755], ["In", 0.4466, 0.322, -1.391], ["In", 0.5534, 0.678, 1.391], ["Se", 0.9374, 0.2419, -2.83], ["Se", 0.5597, 0.7199, -1.215], ["Se", 0.4403, 0.2801, 1.215], ["Se", 0.0626, 0.7581, 2.83]], "relaxed_in": "r²SCAN+rVV10"}, "bulk_crystal": {"cell": {"a": 4.216, "b": 6.688, "c": 7.725, "alpha": 87.94, "beta": 100.09, "gamma": 87.39}, "sites": [["Au", "2i", 0.2294, 0.0428, 0.2433], ["In", "2i", 0.5328, 0.6586, 0.1938], ["Se", "2i", -0.0836, 0.2671, 0.6146], ["Se", "2i", 0.3823, 0.7355, 0.8528]], "relaxed_in": "r²SCAN+rVV10", "starting_structure": "a calculated one from the Alexandria database"}}, "values": {"exfoliation_energy_meV_per_Å2": 21.7, "exfoliation_energy_meV_per_atom": 76, "layer_band_gap_eV": 1.66, "layer_gap_is_direct": false, "layer_least_direct_gap_eV": 1.86, "layer_valence_top_at": "a point near k = (0.04, −0.17)", "layer_conduction_bottom_at": "k = (0, 0.5)", "layer_band_gap_hse06_eV": 2.12, "layer_band_gap_with_spin_orbit_eV": 1.62, "layer_ionisation_energy_eV": 5.64, "layer_electron_affinity_eV": 3.98, "layer_magnetic_order": "none", "layer_thickness_between_outermost_nuclei_Å": 5.66, "layer_strain_when_freed_percent": {"least": 0.2, "greatest": 1.0}, "layer_spacing_in_the_crystal_Å": 7.6, "shortest_contact_between_layers_Å": 3.61}, "ground_state": {"method": "r²SCAN+rVV10", "program": "dft", "energy_above_hull_meV_per_atom": 62, "magnetic_order": "none"}, "notes_on_the_results": {"notes": ["Where the edges lie is less sure than the gap, since other valleys may come close.", "In HSE06, by the DFT code, at the same positions and without spin–orbit coupling, the layer's gap is 2.12 eV, indirect by 0.19 eV. The crystal's gap in HSE06 is 1.58 eV.", "In the DFT code's r²SCAN+rVV10, the layer's gap is 1.62 eV with spin–orbit coupling and 1.66 eV without.", "The remaining notes are on the crystal's structure and ground state.", "The crystal's relaxation moved far from the starting structure.", "Another structure of this formula, one from OQMD in space group I-42m, lies 46 meV per atom below the crystal."]}, "run_times": {"this_property": ["r²SCAN+rVV10 single point, 8 runs (8 atoms): from 10 s (15 k-points, cell with vacuum) to 17 s (96 k-points) on 4 vCPUs (Intel Xeon), summing to 1.9 min.", "r²SCAN+rVV10 relaxation in a fixed cell, 5 runs (8 atoms, 24 k-points, cell with vacuum): from 9 s (7 steps) to 14 s (6 steps) on 16 vCPUs (Intel Xeon), summing to 57 s.", "r²SCAN+rVV10 single point with band energies, 4 runs (8 atoms): from 8 s (18 k-points, bands at 44 k-points) to 15 s (24 k-points, bands at 75 k-points, cell with vacuum) on 16 vCPUs, summing to 44 s.", "HSE06 single point with band energies (8 atoms, 18 k-points, bands at 5 k-points, cell with vacuum): 17 s on 32 vCPUs (AMD EPYC).", "HSE06 single point with band energies (8 atoms, 72 k-points, bands at 3 k-points): 19 s on 16 vCPUs (Intel Xeon).", "r²SCAN+rVV10+SOC single point with band energies (8 atoms, 15 k-points, bands at 15 k-points, cell with vacuum): 18 s on 16 vCPUs (Intel Xeon).", "Together these used 54 vCPU-minutes."]}}